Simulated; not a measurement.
{"formula": "K2CuNbS4", "space_group": "Fddd", "property": "relaxed structure and formation energy", "method": {"name": "r²SCAN+rVV10", "program": "dft", "known_error": "On compounds with a large volume per atom in our tests, it missed measured formation enthalpies by 0.06 eV per atom and volumes by 1.7% on average. Its competing phases and elements may have used one too. Put on one zero, their energies agreed within 0.13 meV per atom in nine of ten, but about one magnetic run in fifty ended in another state."}, "notes": ["A learned potential took the relaxation's first steps, and DFT finished it. No distortion of lower symmetry was looked for, except any that an order of spins or orbitals brings, so the crystal may be unstable against one.", "The hull is built from a list of measured and predicted phases of these elements, in the same method. Most of those were relaxed by a learned potential and then loosely by DFT, which in a few left the potential's cell as it was.", "In our tests the cohesive energies of 22 transition metals missed by 0.4 eV per atom on average, and a compound carries its elements' errors in proportion.", "The formation energy is relative to bcc K, fcc Cu, bcc Nb and orthorhombic S₈.", "Our list of phases has no other structure of this formula, so none was compared.", "r²SCAN+rVV10 puts Cu's and Ag's filled d levels too high, so such a compound's gap is typically 0.6 to 1.1 eV too narrow, and can close."], "values": {"formation_energy_eV_per_atom": -1.226, "energy_above_hull_meV_per_atom": 0, "cohesive_energy_eV_per_atom": 4.36, "band_gap_eV": 2.2, "gap_is_direct": false, "least_direct_gap_eV": 2.41, "density_g_per_cm3": 2.94, "volume_Å3_per_atom": 25.6, "magnetic_order": "none", "dimensions_of_bonding": 3, "is_polar": false, "nearest_neighbours_Å": {"Nb–S": 2.29, "Cu–S": 2.32, "K–S": 3.36}, "neighbours": {"K": "8 S at 3.36 to 3.49 Å", "Cu": "4 S at 2.32 Å and 2 Nb at 2.76 Å [CuS₄ tetrahedron, angles 105 to 113°]", "Nb": "4 S at 2.29 Å and 2 Cu at 2.76 Å [NbS₄ tetrahedron]", "S": "1 Nb at 2.29 Å, 1 Cu at 2.32 Å (Nb–S–Cu 74°) and 4 K at 3.36 to 3.49 Å"}, "shortest_distances_of_other_pairs_Å": {"K–Cu": 3.88, "K–Nb": 3.88}, "lowest_mixture_of_other_formulas": [{"formula": "K3Cu3Nb2S8", "space_group": "C2/c", "share_of_atoms": 0.667, "formation_energy_eV_per_atom": -1.104, "structure_is_from": "the Materials Project"}, {"formula": "K3NbS4", "space_group": "Pnma", "share_of_atoms": 0.333, "formation_energy_eV_per_atom": -1.453, "structure_is_from": "the Materials Project"}], "energy_above_that_mixture_meV_per_atom": -5}, "measured": ["Measured at an unlisted temperature: a = 5.585 Å, b = 13.132 Å and c = 23.126 Å (Zeitschrift für Kristallographie 211, 931, 1996; COD 8103944). The relaxed volume is 3.4% smaller. In the measured cell, the relaxed fractional coordinates put every atom within 0.04 Å of its measured place.", "Measured: volume 26.50 Å³/atom (diffraction)."], "structure": {"origin_choice": 2, "cell": {"a": 5.525, "b": 12.969, "c": 22.868}, "sites": [["K", "16g", 0.125, 0.125, 0.446], ["Cu", "8a", 0.125, 0.125, 0.125], ["Nb", "8b", 0.125, 0.125, 0.625], ["S", "32h", 0.1196, 0.2732, 0.9313]], "relaxed_in": "r²SCAN+rVV10", "before_relaxation": {"source": "a measured one from the Crystallography Open Database", "space_group": "Fddd", "origin_choice": 2, "cell": {"a": 5.585, "b": 13.132, "c": 23.126}, "sites": [["K", "16g", 0.125, 0.125, 0.4465], ["Cu", "8a", 0.125, 0.125, 0.125], ["Nb", "8b", 0.125, 0.125, 0.625], ["S", "32h", 0.1139, 0.274, 0.931]]}}, "notes_on_the_results": {"notes": ["Through its 4 S, Cu shares edges with 2 Nb. Through its 4 S, Nb shares edges with 2 Cu. That count leaves out K.", "The relaxed crystal is itself among the listed phases, one from the Materials Project, and the Materials Project or the COD lists a sample in its space group.", "No moments survive from a start with parallel spins.", "The band gap is indirect, from a point near k = (0.47, 0, 0) to a point near k = (0, 0, 0.72). The least direct gap lies at a point near k = (0.47, 0, 0). Here k is in the reciprocal axes of the conventional cell."]}, "run_times": {"relaxation_and_ground_state": ["r²SCAN+rVV10 single point (16 atoms, 20 k-points, spin-polarised): 44 s on 4 vCPUs (Intel Xeon).", "r²SCAN+rVV10 single point (16 atoms, 160 k-points): 11 s on 16 vCPUs (Intel Xeon).", "r²SCAN+rVV10 relaxation (16 atoms, 20 k-points, 6 steps): 12 s on 16 vCPUs (Intel Xeon).", "r²SCAN+rVV10 single point with band energies, 2 runs (16 atoms, 20 k-points): 6 s (bands at 44 k-points) and 13 s (bands at 27 k-points) on 16 vCPUs.", "r²SCAN+rVV10 single point with band energies (16 atoms, 20 k-points, bands at 7 k-points): 14 s on 4 vCPUs (Intel Xeon).", "Together these used 15 vCPU-minutes."]}}